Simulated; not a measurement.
{"molecule": "Ir(NH2)", "what": "How amidoiridium ionises, takes up an electron and breaks into ions, in the gas", "formula": "H2IrN", "ligands": {"NH2": "amido"}, "about": "Each species is calculated as one molecule in vacuum, in its lowest form found. Molecules are chosen to fill series, and some have never been made.", "series": ["The ions of M(NH2), in the gas", "The ions of IrX, in the gas", "The ions of IrFₙ(NH2), in the gas", "The ions of IrClₙ(NH2), in the gas", "The ions of Ir(NH2)ₙ, in the gas", "Ions by the loss of NH2 from M(NH2), in the gas", "Ions by the loss of X from IrX, in the gas", "Ions by the loss of NH2 from IrFₙ(NH2), in the gas", "Ions by the loss of NH2 from IrClₙ(NH2), in the gas", "Ions by the loss of NH2 from Ir(NH2)ₙ, in the gas"], "method": {"program": "PySCF 2.15.1, with density fitting. Our own code converges most of its orbitals, by direct minimisation, moves the atoms, and does some of its sums in a faster order.", "structures": "Relaxed in ωB97X-D3(BJ) and def2-TZVP (def2-SVP on C and H past 12 atoms), with core potentials beyond Kr, and with diffuse s and p functions for an anion. Differences of its forces gave the harmonic vibrations. Hirshfeld's charges and spins rest on spherical, spin-restricted Hartree–Fock atoms in their ground configurations, with fractional fillings.", "search": "A neutral's shapes, conformers and spins were searched with the learned potential OrbMol-v2, and then with DFT. Each ion was relaxed in its likely spins, first in def2-SVP, from the neutral's structure, from forms that the potential proposed and, with up to 8 atoms, from stretched and bent ones. It's the lowest form that any start reached, even if its bonds changed. Other isomers weren't searched for, and may lie lower.", "energies": "Differences of single points on those structures, with all electrons and scalar relativity (X2C), in x2c-TZVPPall with diffuse s, p and d functions (on H, x2c-TZVPall with a diffuse s). Each electronic state is the lowest found in ωB97X-D3(BJ), and the other methods start from it. Open shells are unrestricted, and so is a singlet where that was found to lower it. The main method is ωB97M-V, whose VV10 term is added after convergence, and B2GP-PLYP is a double hybrid. Each species has the spin that is lowest in ωB97M-V, unless all three other functionals put another lower. PBE0, and r²SCAN more so, tend to spread a hole or an extra electron too widely, which makes such ions too stable. An anion counts only if it holds its electron, in ωB97M-V and at its own structure, since the energy of one that doesn't depends on the basis.", "CCSD(T)": "On BHandHLYP's determinant of the same state, in x2c-QZVPPall with diffuse s to f functions (on H, x2c-TZVPPall with diffuse s and p). The empty orbitals are cut to the natural ones with fillings over about 10⁻⁴, and MP2 adds the rest. The valence is correlated, with the outer core of groups 1 to 12 and the filled d shell of groups 13 and 14. It isn't extrapolated to a complete basis.", "shared_terms": "Every method's value includes the same spin–orbit shift, from two-component X2C with Boettger's screening, in a split-valence basis, with 30% exact and 70% non-collinear Slater exchange, whose spin part is scaled where a transition metal's spin would otherwise change. In tests that scaling itself lowered a state by up to 0.14 eV (2% of an ionisation energy), and which states had it isn't recorded. The shift can also miss much of a degenerate level's lowering, which matters most in small radicals of heavy metals. Adiabatic values and thresholds are for 0 K, with the same unscaled zero-point energies. Vertical ones have none. An affinity is positive where the anion lies below the neutral.", "neutrals_whose_search_was_refined_in_PBE0-D3(BJ)_in_dft": ["NH2"]}, "checks_against_measurements": ["On 24 measured vertical ionisation energies of transition metals' compounds (d⁰ and d¹⁰ halides and oxides, metallocenes and two carbonyls), ωB97M-V is off by a mean of 0.22 eV (2.3%), which passes the limit of 5% that was set beforehand, as do its trends. It had no case like this one, so this counts as unchecked.", "On 23 measured adiabatic ionisation energies of transition metals' compounds (small oxides, carbonyls, Cp compounds and three monofluorides), ωB97M-V is off by a mean of 0.22 eV (2.9%), which passes the limit of 5% that was set beforehand, as do its trends. It had no case like this one, so this counts as unchecked.", "On 36 measured adiabatic electron affinities of transition metals' compounds (mostly oxides and carbonyls, with only two halides), ωB97M-V is off by a mean of 0.20 eV (9.8%), which passes the limit of 12% that was set beforehand, as do its trends. It had no case like this one, so this counts as unchecked.", "On 14 measured vertical detachment energies (two thirds of them of metal halides' closed-shell anions), ωB97M-V is off by a mean of 0.13 eV (2.7%), but that is too few to judge. It gave no value for 1 more. Its mean signed error is -2.0%, and its largest is 0.22 eV. Its differences between related molecules are 17% off, and 5 of the 5 that are clearly not zero have the right sign. The other methods' mean errors are PBE0-D3(BJ) 11.1% on 14, r²SCAN-D4 15.0% on 14, B2GP-PLYP-D3(BJ) 5.4% on 14, CCSD(T) 1.2% on 14.", "On 16 measured thresholds of dissociative ionisation (of halomethanes, three hydrides and three carbonyls), ωB97M-V is off by a mean of 0.25 eV (2.1%), which passes the limit of 3% that was set beforehand, as do its trends. It had no case like this one, so this counts as unchecked.", "Vertical affinities and the other thresholds have no check of their own."], "check_of_the_search": "120 of these molecules, of up to 25 atoms, were drawn at random and calculated again from other starts, with twice the search. Of 63 main-group ones, 59 kept their ionisation energies and adiabatic affinity within 0.05 eV (about 0.5% of an ionisation energy), and in 1 a value changed by over 0.2 eV or only one search found the ion. Of 57 with a transition metal, 54 kept their ionisation energies and adiabatic affinity within 0.05 eV (about 0.5% of an ionisation energy), and in none a value changed by over 0.2 eV or only one search found the ion.", "check_in_a_second_code": "Psi4 1.11 repeated ωB97M-V's single points for 56 small molecules drawn at random, from its own first guess and with no search for the electronic state. Of 99 adiabatic ionisation energies and affinities, 88 agree within 0.02 eV (about 0.2% of an ionisation energy, or 1% of an affinity), and 9 differ by over 0.1 eV. In 8 of those Psi4's total energies are the higher, as they would be if it stopped in a higher state. The median difference is 0.3 meV. ", "doubts": ["Some of these results are doubtful; see the notes after them."], "ionisation": {"vertical_ionisation_energy": {"eV": {"ωB97M-V": 8.03, "PBE0-D3(BJ)": 7.95, "r²SCAN-D4": 8.05, "B2GP-PLYP-D3(BJ)": 8.06, "CCSD(T)": 8.12}, "agreement": "They agree on its sign, and span 0.17 eV (2% of ωB97M-V's).", "of_which_eV": {"spin–orbit": 0.03}}, "adiabatic_ionisation_energy": {"eV": {"ωB97M-V": 8.05, "PBE0-D3(BJ)": 7.97, "r²SCAN-D4": 8.06, "B2GP-PLYP-D3(BJ)": 8.08, "CCSD(T)": 8.13}, "agreement": "They agree on its sign, and span 0.16 eV (2% of ωB97M-V's).", "of_which_eV": {"zero-point": 0.02, "spin–orbit": 0.03}}, "the_ion's_relaxation_from_the_neutral's_structure_in_ωB97M-V_eV": 0.0, "the_orbital_that_is_emptied_in_ωB97M-V": {"percent_on": {"Ir 5d": 100}, "rms_radius_Å": 1.0, "without_that_electron_it_is_a": "quartet"}}, "attachment": {"vertical_electron_affinity": {"eV": {"ωB97M-V": 0.66, "PBE0-D3(BJ)": 0.79, "r²SCAN-D4": 0.86, "B2GP-PLYP-D3(BJ)": 0.68, "CCSD(T)": 0.95}, "agreement": "They agree on its sign, and span 0.29 eV (44% of ωB97M-V's).", "of_which_eV": {"spin–orbit": -0.13}}, "adiabatic_electron_affinity": {"eV": {"ωB97M-V": 0.89, "PBE0-D3(BJ)": 0.92, "r²SCAN-D4": 0.95, "B2GP-PLYP-D3(BJ)": 0.91, "CCSD(T)": 1.1}, "agreement": "They agree on its sign, and span 0.21 eV (24% of ωB97M-V's).", "of_which_eV": {"zero-point": 0.0, "spin–orbit": -0.02}}, "anion's_vertical_detachment_energy": {"eV": {"ωB97M-V": 1.05, "PBE0-D3(BJ)": 1.09, "r²SCAN-D4": 1.1, "B2GP-PLYP-D3(BJ)": 1.08, "CCSD(T)": 1.23}, "agreement": "They agree on its sign, and span 0.18 eV (17% of ωB97M-V's).", "of_which_eV": {"spin–orbit": -0.06}}, "the_ion's_relaxation_from_the_neutral's_structure_in_ωB97M-V_eV": -0.12, "the_extra_electron's_orbital_in_the_relaxed_anion_in_ωB97M-V": {"percent_on": {"Ir 5d": 81, "N 2p": 10, "beyond the free atoms' filled and partly filled shells": 4}, "rms_radius_Å": 1.4, "without_that_electron_it_is_a": "triplet"}}, "breaking": {"a_threshold_is": "The least energy that an electron has to bring, for two parts at rest in their lowest forms. An ion can appear later than that, since no barrier or rate of breaking is calculated, and attachment happens only at the molecule's resonances, which aren't calculated either. A negative threshold means that the step gives out energy. To break a bond into neutrals or an ion pair, an electron usually has to excite the molecule first, which can take several eV more than the energy given. Only the breaks that are listed were calculated, and another, such as one within a ligand or the loss of H2 or HX, may need less.", "breaks": [{"parts": [{"species": "Ir", "name": "iridium atom", "spins": {"Ir": "quartet", "Ir⁺": "quintet", "Ir⁻": "triplet"}, "in_ωB97M-V_eV": {"adiabatic ionisation energy": 8.86, "adiabatic electron affinity": 1.39}}, {"species": "NH2", "name": "amino radical", "spins": {"NH2": "doublet", "NH2⁺": "triplet", "NH2⁻": "singlet"}, "in_ωB97M-V_eV": {"adiabatic ionisation energy": 11.11, "adiabatic electron affinity": 0.67}}], "thresholds": [{"bond dissociation energy at 0 K": "Ir(NH2) → Ir + NH2", "eV": {"ωB97M-V": 3.11, "PBE0-D3(BJ)": 3.04, "r²SCAN-D4": 3.2, "B2GP-PLYP-D3(BJ)": 3.11, "CCSD(T)": 3.11}, "agreement": "They agree on its sign, and span 0.16 eV (5% of ωB97M-V's).", "of_which_eV": {"zero-point": -0.13, "spin–orbit": -0.15}}, {"dissociative ionisation": "e⁻ + Ir(NH2) → Ir⁺ + NH2 + 2 e⁻", "eV": {"ωB97M-V": 11.97, "PBE0-D3(BJ)": 11.89, "r²SCAN-D4": 12.04, "B2GP-PLYP-D3(BJ)": 11.92, "CCSD(T)": 11.78}, "agreement": "They agree on its sign, and span 0.26 eV (2% of ωB97M-V's).", "of_which_eV": {"zero-point": -0.13, "spin–orbit": -0.09}, "dissociation_energy_of_Ir(NH2)⁺_into_these_in_ωB97M-V_eV": 3.93}, {"dissociative ionisation": "e⁻ + Ir(NH2) → Ir + NH2⁺ + 2 e⁻", "eV": {"ωB97M-V": 14.22, "PBE0-D3(BJ)": 14.13, "r²SCAN-D4": 14.28, "B2GP-PLYP-D3(BJ)": 14.19, "CCSD(T)": 14.23}, "agreement": "They agree on its sign, and span 0.15 eV (1% of ωB97M-V's).", "of_which_eV": {"zero-point": -0.19, "spin–orbit": -0.15}, "dissociation_energy_of_Ir(NH2)⁺_into_these_in_ωB97M-V_eV": 6.17}, {"dissociative attachment": "e⁻ + Ir(NH2) → Ir⁻ + NH2", "eV": {"ωB97M-V": 1.71, "PBE0-D3(BJ)": 1.63, "r²SCAN-D4": 1.61, "B2GP-PLYP-D3(BJ)": 1.6, "CCSD(T)": 1.45}, "agreement": "They agree on its sign, and span 0.26 eV (15% of ωB97M-V's).", "of_which_eV": {"zero-point": -0.13, "spin–orbit": 0.08}, "dissociation_energy_of_Ir(NH2)⁻_into_these_in_ωB97M-V_eV": 2.6}, {"dissociative attachment": "e⁻ + Ir(NH2) → Ir + NH2⁻", "eV": {"ωB97M-V": 2.44, "PBE0-D3(BJ)": 2.5, "r²SCAN-D4": 2.67, "B2GP-PLYP-D3(BJ)": 2.46, "CCSD(T)": 2.38}, "agreement": "They agree on its sign, and span 0.29 eV (12% of ωB97M-V's).", "of_which_eV": {"zero-point": -0.14, "spin–orbit": -0.15}, "dissociation_energy_of_Ir(NH2)⁻_into_these_in_ωB97M-V_eV": 3.33}, {"ion pair": "e⁻ + Ir(NH2) → Ir⁺ + NH2⁻ + e⁻", "eV": {"ωB97M-V": 11.3, "PBE0-D3(BJ)": 11.35, "r²SCAN-D4": 11.51, "B2GP-PLYP-D3(BJ)": 11.27, "CCSD(T)": 11.05}, "agreement": "They agree on its sign, and span 0.46 eV (4% of ωB97M-V's).", "of_which_eV": {"zero-point": -0.14, "spin–orbit": -0.09}}]}], "notes": ["In ωB97M-V the lowest dissociative ionisation here is e⁻ + Ir(NH2) → Ir⁺ + NH2 + 2 e⁻, at 11.97 eV. It's the lowest in the other methods too.", "In ωB97M-V the lowest dissociative attachment here is e⁻ + Ir(NH2) → Ir⁻ + NH2, at 1.71 eV. It's the lowest in the other methods too."]}, "structures": [{"species": "Ir(NH2)", "spin": "triplet", "⟨S²⟩_in_ωB97M-V": 2.01, "spins_relaxed": ["singlet", "triplet", "quintet"], "electronic_energies_of_other_low_spins_over_this_one_eV": {"singlet": {"ωB97M-V": 0.29, "PBE0-D3(BJ)": 0.26, "r²SCAN-D4": 0.24, "B2GP-PLYP-D3(BJ)": 0.3, "note": "This is a mixture of spins (⟨S²⟩ is 1.01 in ωB97M-V), so the pure singlet's gap may differ much. It's probably about twice as large."}}, "starts_relaxed": {"by the learned potential": 54, "by DFT": 15}, "in_ωB97X-D3(BJ)": {"parts": [{"part": "Ir", "count": 1, "Hirshfeld_charge_e": 0.02, "Hirshfeld_spin": 1.74}, {"part": "NH2", "count": 1, "distances_Å": {"Ir–N": 1.852}, "Hirshfeld_charge_e": -0.02, "Hirshfeld_spin": 0.26}], "zero_point_energy_eV": 0.653, "harmonic_wavenumbers_cm⁻¹": "157 752 800 1565 3577 3687", "atoms_Å": "Ir 0.000 0.000 0.000; N 1.739 -0.001 -0.638; H 2.417 0.699 -0.378; H 2.095 -0.714 -1.256"}}, {"species": "Ir(NH2)⁺", "spin": "quartet", "⟨S²⟩_in_ωB97M-V": 3.76, "spins_relaxed": ["doublet", "quartet", "sextet"], "electronic_energies_of_other_low_spins_over_this_one_eV": {"doublet": {"ωB97M-V": 0.18, "PBE0-D3(BJ)": 0.25, "r²SCAN-D4": 0.16, "B2GP-PLYP-D3(BJ)": 0.21, "note": "This is a mixture of spins (⟨S²⟩ is 1.13 in ωB97M-V), so the pure doublet's gap may differ much."}}, "starts_relaxed": {"by the learned potential": 24, "by DFT": 7}, "in_ωB97X-D3(BJ)": {"parts": [{"part": "Ir", "count": 1, "Hirshfeld_charge_e": 0.76, "Hirshfeld_spin": 2.46}, {"part": "NH2", "count": 1, "distances_Å": {"Ir–N": 1.858}, "Hirshfeld_charge_e": 0.24, "Hirshfeld_spin": 0.54}], "zero_point_energy_eV": 0.671, "harmonic_wavenumbers_cm⁻¹": "555 734 828 1589 3505 3615", "atoms_Å": "Ir 0.000 0.000 0.000; N 1.763 0.013 -0.589; H 2.430 0.730 -0.318; H 2.143 -0.696 -1.210"}}, {"species": "Ir(NH2)⁻", "spin": "doublet", "⟨S²⟩_in_ωB97M-V": 0.79, "spins_relaxed": ["doublet", "quartet"], "electronic_energies_of_other_low_spins_over_this_one_eV": {"quartet": {"ωB97M-V": 0.21, "PBE0-D3(BJ)": 0.22, "r²SCAN-D4": 0.21, "B2GP-PLYP-D3(BJ)": 0.22}}, "starts_relaxed": {"by the learned potential": 20, "by DFT": 6}, "in_ωB97X-D3(BJ)": {"parts": [{"part": "Ir", "count": 1, "Hirshfeld_charge_e": -0.67, "Hirshfeld_spin": 1.0}, {"part": "NH2", "count": 1, "distances_Å": {"Ir–N": 1.959}, "Hirshfeld_charge_e": -0.33, "Hirshfeld_spin": -0.01}], "zero_point_energy_eV": 0.654, "harmonic_wavenumbers_cm⁻¹": "593 716 832 1552 3385 3466", "atoms_Å": "Ir 0.000 0.000 0.000; N 1.679 0.221 -0.985; H 2.373 0.649 -0.367; H 2.056 -0.704 -1.206"}}], "notes_on_the_results": {"doubts": ["In the reference determinant of B2GP-PLYP-D3(BJ), Ir(NH2)⁻ is a mixture of spins (⟨S²⟩ is 1.00, against 0.75 for a pure doublet), which makes B2GP-PLYP-D3(BJ) less sure.", "The methods disagree on the spin of Ir⁺: the triplet is lower in ωB97M-V, by up to 0.13 eV. The relaxed Ir⁺ is taken as the quintet in every method.", "The lowest state of Ir(NH2)⁺ at the neutral's structure differs from the neutral's by more than one electron's orbital, so a spectrum's first strong band may be another's.", "In the reference determinant of CCSD(T), Ir(NH2)⁻ at the neutral's structure is a mixture of spins (⟨S²⟩ is 0.96, against 0.75 for a pure doublet), which makes CCSD(T) and B2GP-PLYP-D3(BJ) less sure."]}, "run_times": ["search over shapes, conformers and spins, with the learned potential OrbMol-v2 (4 atoms): 20 s on 4 vCPUs (AMD EPYC).", "ωB97X-D3(BJ) relaxations of a neutral species, with its vibrations, and its single points in four functionals and with spin–orbit coupling, and its ions at that structure, its Hartree–Fock orbitals and its dipole in small fields, in PySCF, 3 runs (1 to 4 atoms): 36 to 628 s each on 4 vCPUs (AMD EPYC).", "CCSD(T) in a quadruple-zeta basis, in PySCF, 3 runs (4 atoms): 147 to 318 s each on 8 vCPUs (AMD EPYC).", "search over the ions' shapes, conformers and spins, with the learned potential OrbMol-v2, 2 runs (3 to 4 atoms): 15 to 16 s each on 4 vCPUs (AMD EPYC).", "ωB97X-D3(BJ) relaxations of a cation, with its vibrations, and its single points in four functionals and with spin–orbit coupling, in PySCF, 3 runs (1 to 4 atoms): 22 to 264 s each on 4 vCPUs (AMD EPYC).", "ωB97X-D3(BJ) relaxations of an anion, with its vibrations, and its single points in four functionals and with spin–orbit coupling, in PySCF, 3 runs (1 to 4 atoms): 26 to 653 s each on 4 vCPUs (AMD EPYC, Intel Xeon).", "CCSD(T) in a quadruple-zeta basis, in PySCF, 6 runs (1 to 3 atoms): 9 to 87 s each on 4 vCPUs (AMD EPYC)."]}